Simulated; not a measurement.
{"formula": "Cs2ZnH4", "space_group": "Pnma", "property": "band gap under pressure", "method": {"name": "r²SCAN, from cells of slightly less and more volume with the shape and atoms relaxed, at 0 K", "program": "dft", "known_error": "In our tests of r²SCAN on nine mostly stiff crystals without moments, the gap's dE/d ln V was on average 1.0 eV from the measured one and its dE/dP 7 meV per GPa, though a soft crystal's error per GPa can be many times that."}, "notes": ["The remaining notes are on the crystal's structure and ground state.", "The gap in r²SCAN is typically 20 to 30% too narrow, by our tests."], "caution": "Some of these results are doubtful; see the notes after them.", "values": {"gap_slope_with_pressure_meV_per_GPa": 60.5, "gap_slope_with_log_volume_eV": -0.88, "least_direct_gap_slope_with_log_volume_eV": -0.99, "hydrostatic_bulk_modulus_GPa": 14.6}, "structure": {"cell": {"a": 8.596, "b": 6.292, "c": 11.057}, "sites": [["Cs", "4c", 0.0169, 0.25, 0.1841], ["Cs", "4c", 0.3408, 0.25, 0.9042], ["Zn", "4c", 0.2539, 0.25, 0.5846], ["H", "4c", 0.194, 0.25, 0.4423], ["H", "4c", 0.4452, 0.25, 0.5952], ["H", "8d", 0.184, 0.0356, 0.6512]], "relaxed_in": "r²SCAN", "starting_structure": "a calculated one from the Materials Project"}, "ground_state": {"method": "r²SCAN", "program": "dft", "energy_above_hull_meV_per_atom": 0, "band_gap_eV": 4.35, "magnetic_order": "none"}, "notes_on_the_results": {"notes": ["With 2% less and more volume (steps of 0.02 in ln V), and the shape and atoms relaxed, the pressure changes by +0.31 and −0.28 GPa, which is a bulk modulus of 14.6 GPa. Each 1% of volume changes a by 0.43%, b by 0.27% and c by 0.30%.", "The r²SCAN gap changes by +17 meV when squeezed and by −18 meV when stretched, so dE/d ln V is −0.88 eV and dE/dP is 60.5 meV per GPa.", "The least direct gap changes by +19 meV when squeezed and by −21 meV when stretched, so its dE/d ln V is −0.99 eV and its dE/dP is 68.0 meV per GPa.", "A slope of under 1 eV in the volume is within the method's error, so even its sign is unsure."]}, "run_times": {"this_property": ["r²SCAN relaxation in a fixed cell, 8 runs (28 atoms, 72 k-points): from 10 s (1 step) to 29 s (4 steps) on 16 vCPUs (AMD EPYC), summing to 2.8 min.", "r²SCAN single point with band energies, 3 runs (28 atoms, bands at 36 k-points): from 10 s (16 k-points) to 15 s (24 k-points) on 16 vCPUs (AMD EPYC), summing to 38 s.", "Together these used 54 vCPU-minutes."]}}